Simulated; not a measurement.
{"formula": "BaCe2MnN4", "space_group": "Cmcm", "property": "refractive index and optical absorption", "method": {"name": "r²SCAN by independent particles, moved to HSE06's gap, without excitons, local fields, phonons or spin–orbit coupling", "program": "dft", "known_error": "We have no test on magnets, and in our tests on 54 other crystals with direct gaps over 1.2 eV, it missed the refractive index measured below the gap by 3% on average."}, "notes": ["HSE06 can hold up moments and open a false gap in a compound that is really a metal, as many with one d electron or a mixed valence are.", "The onsets share the error of HSE06's gap. In our tests on 44 magnetic insulators of 3d metals, HSE06 missed the measured gap, mostly an edge of absorption, by 0.7 eV on average, and was usually too wide.", "The remaining notes are on the crystal's structure and ground state.", "r²SCAN can choose the wrong magnetic order, or give one to a crystal that really has none."], "caution": "Some of these results are doubtful; see the notes after them.", "structure": {"cell": {"a": 3.611, "b": 12.156, "c": 11.972}, "sites": [["Ba", "4c", 0, 0.0985, 0.25], ["Ce", "8f", 0, 0.3676, 0.0496], ["Mn", "4c", 0, 0.8292, 0.25], ["N", "4a", 0, 0, 0], ["N", "4c", 0, 0.4082, 0.25], ["N", "8f", 0, 0.2535, 0.6077]], "relaxed_in": "r²SCAN", "starting_structure": "a calculated one from the Alexandria database"}, "values": {"refractive_index_at_long_wavelengths": 3.25, "electronic_permittivity": 10.6, "refractive_index_at_589_nm": 3.6, "refractive_index_at_589_nm_by_polarisation": {"along a": 3.53, "along b": 3.64, "along c": 3.66}, "birefringence_at_long_wavelengths": 0.34, "birefringence_at_589_nm": 0.291, "abbe_number": null, "onset_of_direct_absorption_at_1_per_μm_eV": 1.15, "onset_above_band_gap_eV": 0.25, "onset_of_direct_absorption_at_10_per_μm_eV": 1.35, "direct_absorption_at_589_nm_per_μm": 22, "efficiency_of_an_ideal_solar_cell_0.5_μm_thick_by_direct_absorption_percent": 23.7}, "ground_state": {"method": "r²SCAN", "program": "dft", "energy_above_hull_meV_per_atom": 20, "magnetic_order": "antiferromagnetic"}, "notes_on_the_results": {"notes": ["Every transition is moved up by 0.66 eV, which makes the least direct gap 1.13 eV, as in HSE06. The band gap in HSE06 is 0.90 eV, and without phonons nothing is absorbed between the two.", "The transition across r²SCAN's least direct gap is forbidden or nearly so: its Kane energy 2|p|²/m is under 0.01 eV. The first transition at that point whose mean Kane energy is 1 eV or more lies 2.57 eV higher.", "The polarisations' onsets lie close together: their spread, from where one reaches 1 per μm to where all do, is 0.03 eV.", "Up to 8 eV, the mean ε₂, smoothed by 0.1 eV, has peaks of 6.4 at 1.5 eV, 7.9 at 2.3 eV and 7.8 at 3.8 eV.", "Light of 589 nm lies above the direct gap, so the index there is the real part of a complex one, which we haven't tested and which can change fast with the wavelength. The mean index doesn't rise from 656 nm to 486, where it is 3.48 and 3.01, so it has no Abbe number.", "Sunlight (AM1.5G) offers 52.1 mA/cm² above the band gap of 0.90 eV, of which a film 500 nm thick on a mirror, with no reflection at its front, absorbs 42.6 by direct transitions. With only the radiative loss of a perfect absorber with that gap, a film's efficiency would be 23.7%. That is as uncertain as the absorption near the edge.", "The shift exceeds the gap that it corrects, so the strength of the absorption near the edge is uncertain. Where that absorption is strong, the index is uncertain too, even at long wavelengths. In a magnet one shift for all transitions is crude, and those within an ion's own shell, which colour many such crystals, are missing. Its magnetic order, with its orbitals, has less symmetry than the given structure, and so adds to any difference between polarisations. Domains, or warmth, would average that part out. r²SCAN misplaces the f levels of Ce, so the transitions from or to them are unreliable.", "The order of its spins splits polarisations that the given structure makes alike, so the spread of the onsets is unsure, and the birefringence may owe something to that order.", "The remaining notes are on the crystal's structure and ground state.", "Calculated moments can open a gap as narrow as this crystal's in one that is really a metal, as r²SCAN's do in TaSe₂, though a real gap may also be wider."]}, "run_times": {"this_property": ["HSE06 single point with band energies (32 atoms, 12 k-points, bands at 9 k-points, spin-polarised): 26 min on 16 vCPUs (Intel Xeon).", "PBEsol+U single point (32 atoms, 6 k-points, spin-polarised): 2.0 min on 4 vCPUs (Intel Xeon).", "HSE06 single point (32 atoms, 12 k-points, spin-polarised): 9.5 min on 16 vCPUs (Intel Xeon).", "r²SCAN single point with independent-particle optics, 2 runs (32 atoms, 96 k-points, spin-polarised): 4.5 min (1 k-point for the optics, 174 empty bands) and 2.4 h (243 empty bands, k·p interpolation between the k-points) on 16 vCPUs (Intel Xeon).", "Together these used 49 vCPU-hours."]}}